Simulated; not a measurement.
{"formula": "Hf2SnB", "space_group": "P6_3/mmc", "property": "relaxed structure and formation energy", "method": {"name": "r²SCAN", "program": "dft", "known_error": "On alloys and other crystals with few anions or none in our tests, it missed measured formation enthalpies by 0.05 eV per atom and volumes by 1.5% on average. Its competing phases and elements may have used any of our builds. Put on one zero, their energies agreed within 0.13 meV per atom in nine of ten, but about one magnetic run in fifty ended in another state."}, "notes": ["A learned potential took the relaxation's first steps, and DFT finished it. No distortion of lower symmetry was looked for, except any that an order of spins or orbitals brings, so the crystal may be unstable against one.", "The values with spin–orbit coupling rest on a further run, with no atom moved. All the others leave it out.", "The hull is built from a list of measured and predicted phases of these elements, in the same method. Most of those were relaxed by a learned potential and then loosely by DFT, which in a few left the potential's cell as it was.", "In our tests the cohesive energies of 22 transition metals missed by 0.4 eV per atom on average, and a compound carries its elements' errors in proportion.", "The states at the Fermi level are averaged over about 0.1 eV.", "Our list of phases has no other structure of this formula, so none was compared.", "r²SCAN puts grey tin, the reference for Sn, about 0.1 eV per atom too far below white tin, the metal (against the real difference in Mehl et al., arXiv:2010.07168). So a metal's formation energy can be about 0.1 eV too high for each Sn atom, as our fit to measured intermetallics also finds, with a wide scatter. That changes its energy above the hull only where elemental Sn is a competing phase."], "structure": {"cell": {"a": 3.437, "c": 14.573}, "sites": [["Hf", "4f", "1/3", "2/3", 0.586], ["Sn", "2c", "1/3", "2/3", 0.25], ["B", "2a", 0, 0, 0]], "relaxed_in": "r²SCAN", "before_relaxation": {"source": "a calculated one from the Open Quantum Materials Database", "space_group": "P6_3/mmc", "cell": {"a": 3.44, "c": 14.654}, "sites": [["Hf", "4f", "1/3", "2/3", 0.5858], ["Sn", "2c", "1/3", "2/3", 0.25], ["B", "2a", 0, 0, 0]]}}, "values": {"formation_energy_eV_per_atom": -0.638, "energy_above_hull_meV_per_atom": 72, "cohesive_energy_eV_per_atom": 6.18, "band_gap_eV": 0.0, "states_at_fermi_level_per_eV_per_atom": 0.25, "unenhanced_sommerfeld_coefficient_mJ_per_K2_per_mol_of_atoms": 0.59, "density_g_per_cm3": 10.84, "volume_Å3_per_atom": 18.63, "magnetic_order": "none", "formation_energy_with_spin_orbit_eV_per_atom": -0.639, "band_gap_with_spin_orbit_eV": 0.0, "states_at_fermi_level_with_spin_orbit_per_eV_per_atom": 0.25, "dimensions_of_bonding": 3, "is_polar": false, "nearest_neighbours_Å": {"Hf–B": 2.35, "Hf–Sn": 3.11}, "neighbours": {"Hf": "3 B at 2.35 Å, 3 Sn at 3.11 Å and 9 Hf (3 at 3.20 and 6 at 3.44 Å)", "Sn": "6 Hf at 3.11 Å and 6 Sn at 3.44 Å [anticuboctahedron]", "B": "6 Hf at 2.35 Å [BHf₆ octahedron, angles 86 to 94°]"}, "lowest_mixture_of_other_formulas": [{"formula": "Hf5Sn3B", "space_group": "P6_3/mcm", "share_of_atoms": 0.75, "formation_energy_eV_per_atom": -0.59, "structure_is_by_analogy": true}, {"formula": "HfB2", "space_group": "P6/mmm", "share_of_atoms": 0.25, "formation_energy_eV_per_atom": -1.07, "structure_is_from": "the Materials Project"}], "energy_above_that_mixture_meV_per_atom": 72}, "notes_on_the_results": {"notes": ["The formation energy is relative to hcp Hf, grey Sn and α-rhombohedral B.", "No lower state came from starting with parallel spins."]}, "run_times": {"relaxation_and_ground_state": ["The learned potential PET-MAD, first guess at the structure, which DFT may not use (8 atoms): 9 s on 4 vCPUs (Intel Xeon).", "r²SCAN single point, 5 runs (8 atoms): from 10 s (300 k-points, light settings) to 21 s (784 k-points) on 4 vCPUs (AMD EPYC), summing to 71 s.", "r²SCAN relaxation (8 atoms, 363 k-points, 6 steps): 17 s on 4 vCPUs (AMD EPYC).", "r²SCAN single point with band energies (8 atoms, 432 k-points, bands at 144 k-points): 22 s on 4 vCPUs (AMD EPYC).", "r²SCAN single point with density of states (8 atoms, 162 k-points, 1,296-point k-mesh for the density of states): 18 s on 4 vCPUs (AMD EPYC).", "r²SCAN+SOC single point with density of states (8 atoms, 162 k-points, 1,296-point k-mesh for the density of states): 19 s on 16 vCPUs (AMD EPYC).", "Together these used 14 vCPU-minutes."]}}